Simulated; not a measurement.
{"formula": "RbAuNpS3", "space_group": "Cmcm", "property": "Mössbauer parameters", "of": {"nucleus": "197Au"}, "method": {"name": "r²SCAN+rVV10", "program": "dft", "known_error": "Those of linear gold(I) were 11 to 38% too small, and those of square-planar gold(III) up to 1.9 mm/s off, most of all where the measured one is near zero. These runs use the DFT code's usual PAW data, as the ground state did."}, "notes": ["The hyperfine field rests on the calculated magnetic order, leaves out its orbital and dipolar parts, which can be as large, and isn't given as a value. It has hardly been tested at this nucleus, and may be several times off.", "Spin–orbit coupling is left out, which can move the gradients at and beside Au and Np. In our tests it moved some heavy elements' by next to nothing, and Bi's in Bi₂Se₃ by over half.", "The gradients are those of the magnetic state, whose order, uneven filling of the orbitals or slight distortion can give a site a gradient or an asymmetry that the structure's symmetry forbids.", "The remaining notes are on the crystal's structure and ground state.", "A partly filled 5f shell has several states in r²SCAN, and a calculation can end in one that is up to 0.1 eV per atom above the lowest, with another gap and another ranking of the magnetic orders.", "The ground state's moments on neptunium are the spins alone, without the orbital moments that spin–orbit coupling brings. The real moments on neptunium, and their order, may be quite different, or they may vanish.", "r²SCAN puts the filled 5f levels of neptunium too high and the empty ones too low, so the real gap may be much wider than r²SCAN's.", "The ground state leaves out spin–orbit coupling, which may narrow its gap.", "r²SCAN+rVV10 can choose the wrong magnetic order, or give one to a crystal that really has none."], "caution": "The crystal's structure or ground state is in some doubt; see the notes after the results.", "structure": {"cell": {"a": 4.066, "b": 14.463, "c": 10.337}, "sites": [["Rb", "4c", 0, 0.2594, 0.25], ["Au", "4c", 0, 0.5538, 0.25], ["Np", "4a", 0, 0, 0], ["S", "4c", 0, 0.941, 0.25], ["S", "8f", 0, 0.3759, 0.5387]], "relaxed_in": "r²SCAN+rVV10", "starting_structure": "a guess, made by putting other elements into another crystal's structure, and relaxing or resizing it with learned potentials"}, "values": {"sites": {"Au": {"isomer_shift_mm_per_s": null, "quadrupole_splitting_mm_per_s": -1.91, "Vzz_1e21_V_per_m2": -17.9, "asymmetry": 0.19, "Vzz_axis": "along c", "contact_hyperfine_field_T": null}}}, "ground_state": {"method": "r²SCAN+rVV10", "program": "dft", "energy_above_hull_meV_per_atom": 0, "magnetic_order": "ferromagnetic", "kind_of_order_is_decided_in_this_method": false}, "notes_on_the_results": {"notes": ["The parameters are for atoms at rest. Velocities are for the γ ray of 77.3 keV. The splitting has the sign of eQVzz, for the ground level's tabulated quadrupole moment Q of +547 mb (Stone, IAEA, INDC(NDS)-0833, 2021).", "At Au the isomer shift comes out as −0.53 mm/s.", "At Au the calculation gives a contact hyperfine field of +3.5 T, counted as positive along the crystal's net spin moment.", "By Löwdin's projections in the DFT code, Au's d orbitals hold 9.65 electrons, and dxy + dx²−y² − (dxz + dyz)/2 − dz² is +0.11, with z along the axis of Vzz. These counts move charge from anions to cations, so they compare only between sites with like neighbours, and to about 0.03 electron. A positive imbalance makes Vzz more positive, but uneven p orbitals, which aren't counted, often outweigh it.", "The isomer shift is against a source in Pt, from the density at the nucleus by a straight line that is fitted to the measured shifts of 12 sites. It misses those by nearly a fifth of their range, so the shift isn't given as a value.", "The remaining notes are on the crystal's structure and ground state.", "The magnetic order is undecided, since the states that were compared may fill their orbitals differently."]}, "run_times": {"this_property": ["r²SCAN+rVV10 single point with electric field gradients, 3 runs (12 atoms, 144 k-points, spin-polarised): 2.2 to 2.9 min each on 4 vCPUs (Intel Xeon), summing to 7.7 min.", "r²SCAN+rVV10 search for the lowest filling of the orbitals with electric field gradients (12 atoms, 144 k-points, spin-polarised): 21 min on 4 vCPUs (Intel Xeon).", "r²SCAN+rVV10 single point (12 atoms, 144 k-points, spin-polarised): 3.9 min on 16 vCPUs (Intel Xeon).", "Together these used 2.9 vCPU-hours."]}}